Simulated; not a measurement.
{"what": "The passage of one Al atom through monolayer 1H-WSe₂ with a vacancy of one W and three of its Se neighbours (cut from the upper face).", "series": ["Metals through monolayer 1H-WSe₂ with a vacancy of one W and three of its Se neighbours (cut from the upper face) (the metal changes)", "Al through openings in monolayer 1H-WSe₂ (the opening changes)"], "method": "Plane-wave PAW DFT in our DFT code, with a smooth cutoff about 450 eV, Gaussian smearing of 0.01 eV, a dipole correction and a search for lower electronic states at each minimum and top. Structures, and every value that names no other method, are from r²SCAN+rVV10 on Γ alone, at its own lattice constant. The values of HSE06+rVV10, rev-vdW-DF2, RPBE are single points at those structures, and not their own minima or saddles. HSE06's rVV10 has our DFT code's own fitted damping. RPBE has no dispersion. Each value under energies includes the change that r²SCAN+rVV10 gave on a Γ-centred 3×3 k-mesh. The periodic cell is neutral, with one guest, and the sheet free-standing, with no substrate, metal film or field. Energies are static, with no zero-point or thermal terms, and with collinear spin and no spin–orbit coupling.", "search": "The learned potential PET-MAD-S 1.6 proposed the structures: it dropped the atom on up to ten spots of each face (or of one, where they're alike) and put it at 16 random places in the sheet, all within 2.5 Å of the defect's middle, and relaxed 4 ways through, of which 1 had its minima relaxed in DFT. The minima and tops given here were then relaxed in r²SCAN+rVV10, with every atom free and the cell fixed, the tops by a climbing elastic band. The atom was also dropped into the widest channel, and straight over the potential's best landing, in r²SCAN+rVV10 itself. The path is the lowest over all those hops, which may be joined through copies by symmetry. Hops that looked far lower than the highest weren't climbed. No path was tried on which the atom stays behind in place of one of the sheet's, so a lower route may exist.", "lab_check": "The barriers are unchecked, as we found no measured one for a metal's passage through a known opening. Against related measurements, mostly on supported sheets or bulk crystals, r²SCAN+rVV10 missed two of our marks. Taking a top under the free atom's energy plus 0.3 eV as passable, it gave 4 of 5 reported outcomes (3 of them inferred with DFT's help), but not the only one that was blocked, Au at bilayer silica. For K on graphene it gave a binding 46% (0.46 eV) stronger, and a height just over 7% lower, than those on graphite, against marks of 25% and 7%. It met our marks on 6 bond lengths in graphene's holes (1.2% off on average; 4 are EXAFS fits of N-doped carbon powders) and on adatoms' sites and magnetism (5 of 6 right, but not Co's site).", "known_errors": "The search can miss a lower path or minimum. A second one, with other random starts and twice the effort, moved 5 of 58 random cases' barriers by over 0.1 eV: one down by 0.4 eV (53%), and four up by 8 to 14%. Another learned potential led DFT to a barrier over 0.1 eV lower in 2 of 27 (by 4 to 5%), and to such a deeper minimum in 1 of 28 (by 7% of its binding). Cells about twice as large moved 10 barriers by 0.05 eV on average (1.5% of their mean, but 45% of the smallest), and their binding energies by up to 7%, though the cases that depend most on the k-mesh weren't among them. In 4 cases VASP, on the same structures, differed by up to 0.02 eV in the barrier (at most 8%) and up to 0.13 eV in the binding energy (29% of that one).", "definitions": "A minimum counts if the guest has pulled none of the sheet's atoms from its place and lies within 3.3 Å of the defect's axis, or else only where no other was found. A landing is the lowest such one that an atom dropped from that side relaxed into, which can lie within the sheet, or at which the proposed paths stopped at over 2.2 Å from the middle on that side, if the way from there has the same top. A barrier is the path's top over that landing, so it leaves out the energy to get away again afterwards. The binding energy is the free atom's and the empty sheet's, less that of the deepest minimum that counts, which needn't lie on the path. A height is over the sheet's middle plane, as that lies about the atom. The solid metal is fcc Al.", "empty_sheet": {"cell": "W26Se51", "unstrained_lattice_constant_A": 3.299, "faces_are_alike": false, "widest_straight_channel_radius_to_the_nuclei_A": 1.76, "cell_moment_muB": {"r²SCAN+rVV10": 0.0, "HSE06+rVV10": 0.0, "rev-vdW-DF2": 0.0, "RPBE": 0.0}, "highest_filled_and_lowest_empty_level_from_the_upper_vacuum_eV": {"r²SCAN+rVV10": [-5.17, -4.31], "HSE06+rVV10": [-5.39, -4.2]}, "about": "This is the lowest form that was found from starts near the plain cut. One whose atoms have hopped to other sites could be lower.", "largest_move_as_the_opening_relaxed_A": 2.64, "rebuilt": "Its lowest form that was found, which is used here, has moved one Se from a height of -1.7 to 0.9 Å."}, "free_atom_moment_muB": {"r²SCAN+rVV10": 1.0, "HSE06+rVV10": 1.0, "rev-vdW-DF2": 1.0, "RPBE": 1.0}, "outcome": "A trap lies on the path, out of which the atom has to climb about 0.6 eV in r²SCAN+rVV10, more than the barrier from above. On the way from below the atom meets a trap, out of which it has to climb about 1.7 eV in r²SCAN+rVV10, more than the barrier from that side. In r²SCAN+rVV10 the opening holds the atom 3.4 eV more tightly than the perfect sheet does, so getting away costs more than passing.", "energies": {"barrier_from_above_eV": {"r²SCAN+rVV10": 0.05, "HSE06+rVV10": 0.12, "rev-vdW-DF2": 0.1, "RPBE": 0.1}, "binding_energy_eV": {"r²SCAN+rVV10": 4.34, "HSE06+rVV10": 4.46, "rev-vdW-DF2": 3.98, "RPBE": 3.69}, "top_over_the_free_atom_eV": {"r²SCAN+rVV10": -2.61, "HSE06+rVV10": -2.73, "rev-vdW-DF2": -2.48, "RPBE": -2.04}, "top_over_the_deepest_minimum_eV": {"r²SCAN+rVV10": 1.73, "HSE06+rVV10": 1.73, "rev-vdW-DF2": 1.5, "RPBE": 1.64}, "deepest_minimum_over_the_solid_metal_eV": {"r²SCAN+rVV10": -0.61}, "top_over_the_solid_metal_eV": {"r²SCAN+rVV10": 1.12}, "deepest_minimum_over_an_adatom_on_the_perfect_sheet_eV": {"r²SCAN+rVV10": -3.39, "HSE06+rVV10": -3.43, "rev-vdW-DF2": -3.09, "RPBE": -3.31}, "top_over_an_adatom_on_the_perfect_sheet_eV": {"r²SCAN+rVV10": -1.66, "HSE06+rVV10": -1.7, "rev-vdW-DF2": -1.59, "RPBE": -1.66}}, "landing_from_above": {"height_A": 2.46, "nearest_neighbours_A": {"Se": [2.77, 2.91], "W": [2.93, 3.07]}, "guest_hirshfeld_moment_muB": 0.06, "guest_bader_charge_e": 0.64, "largest_move_of_a_sheet_atom_A": 0.43, "cell_moment_muB": {"r²SCAN+rVV10": 1.0, "HSE06+rVV10": 1.0, "rev-vdW-DF2": 1.0, "RPBE": 1.0}, "highest_filled_and_lowest_empty_level_from_the_upper_vacuum_eV": {"r²SCAN+rVV10": [-4.9, -4.5], "HSE06+rVV10": [-5.17, -4.37]}}, "landing_from_below": {"height_A": -1.16, "nearest_neighbours_A": {"Se": [2.43, 2.5, 2.5], "W": [2.66, 2.66]}, "guest_hirshfeld_moment_muB": 0.1, "guest_bader_charge_e": 1.75, "largest_move_of_a_sheet_atom_A": 0.58, "cell_moment_muB": {"r²SCAN+rVV10": 1.0, "HSE06+rVV10": 1.0, "rev-vdW-DF2": 1.0, "RPBE": 1.0}, "highest_filled_and_lowest_empty_level_from_the_upper_vacuum_eV": {"r²SCAN+rVV10": [-5.05, -4.61], "HSE06+rVV10": [-5.34, -4.5]}}, "deepest_minimum": {"height_A": -0.0, "nearest_neighbours_A": {"Se": [2.44, 2.44, 2.45], "W": [2.71, 2.72]}, "guest_hirshfeld_moment_muB": 0.04, "guest_bader_charge_e": 1.77, "largest_move_of_a_sheet_atom_A": 0.52, "cell_moment_muB": {"r²SCAN+rVV10": 1.0, "HSE06+rVV10": 1.0, "rev-vdW-DF2": 1.0, "RPBE": 1.0}, "highest_filled_and_lowest_empty_level_from_the_upper_vacuum_eV": {"r²SCAN+rVV10": [-5.08, -4.7], "HSE06+rVV10": [-5.33, -4.6]}}, "top_of_the_path": {"height_A": 2.23, "nearest_neighbours_A": {"Se": [2.68, 2.74], "W": [2.78, 2.78]}, "guest_hirshfeld_moment_muB": 0.43, "guest_bader_charge_e": 0.87, "largest_move_of_a_sheet_atom_A": 0.51, "cell_moment_muB": {"r²SCAN+rVV10": 1.0, "HSE06+rVV10": 1.0, "rev-vdW-DF2": 1.0, "RPBE": 1.0}, "highest_filled_and_lowest_empty_level_from_the_upper_vacuum_eV": {"r²SCAN+rVV10": [-4.77, -4.39], "HSE06+rVV10": [-5.0, -4.36]}, "energy_of_bending_the_sheet_alone_eV": 0.35}, "path": {"about": "From above to below, in r²SCAN+rVV10, without the finer mesh. Energies count from the landing from above, and the images' include the smearing's entropy.", "steps": [{"minimum_eV": 0.0, "height_A": 2.46, "nearest_neighbours_A": {"Se": [2.77, 2.91], "W": [2.93, 3.07]}}, {"hop": "climbed", "top_eV": 0.07, "images_height_A": [2.46, 2.23, 1.73, 0.89, 0.06, -0.0], "images_eV": [0.0, 0.07, -0.04, -0.71, -1.56, -1.67], "images_cell_moment_muB": [1.0, 1.0, 1.0, 1.0, 1.0, 1.0]}, {"minimum_eV": -1.67, "height_A": -0.0, "nearest_neighbours_A": {"Se": [2.44, 2.44, 2.45], "W": [2.71, 2.72]}}, {"hop": "climbed", "top_eV": -1.34, "images_height_A": [-0.0, -0.06, -0.2, -0.53, -0.74], "images_eV": [-1.67, -1.62, -1.56, -1.34, -1.37], "images_cell_moment_muB": [1.0, 1.0, 1.0, 1.0, 1.0]}, {"minimum_eV": -1.37, "height_A": -0.74, "nearest_neighbours_A": {"Se": [2.41, 2.42, 2.48], "W": [2.63, 2.98]}}, {"hop": "climbed", "top_eV": -1.09, "images_height_A": [-0.74, -0.85, -1.0, -1.11, -1.16], "images_eV": [-1.37, -1.35, -1.24, -1.09, -1.1], "images_cell_moment_muB": [1.0, 1.0, 1.0, 1.0, 1.0]}, {"minimum_eV": -1.1, "height_A": -1.16, "nearest_neighbours_A": {"Se": [2.43, 2.5, 2.5], "W": [2.66, 2.66]}}], "crosses_this_far_from_the_axis_A": 0.6}, "structures": {"about": "Cartesian positions in Å, from r²SCAN+rVV10, of the guest and of 24 of the sheet's atoms about its way.", "cell": [[14.846, 8.572, 0.0], [-14.846, 8.572, 0.0], [0.0, 0.0, 17.0]], "empty": ["W 3.30 0.01 -0.01", "W -4.88 2.82 -0.05", "Se -3.05 1.76 1.53", "Se -3.29 1.90 -1.81", "Se 1.18 -0.68 0.91", "W -1.62 2.91 -0.21", "Se 0.07 1.68 -1.38", "Se -1.61 4.69 1.58", "W 1.68 2.93 -0.11", "Se 3.20 1.92 1.63", "Se 3.30 1.84 -1.72", "W 0.00 -5.69 -0.03", "W -1.69 -2.92 -0.11", "Se -0.06 -3.73 1.63", "Se 0.05 -3.77 -1.72", "W 1.64 -2.86 -0.01", "Se 3.24 -3.79 1.67", "W -4.92 -2.85 -0.08", "Se -3.30 -3.78 1.62", "Se -3.30 -3.86 -1.76", "Se -4.87 -0.95 1.58", "Se -5.00 -0.96 -1.79", "W -3.34 -0.05 -0.21", "Se -1.42 -0.90 -1.38"], "landing_from_above": ["Al -2.10 -1.38 2.33", "W 3.29 -0.01 0.02", "W -4.86 2.81 -0.04", "Se -3.02 1.72 1.50", "Se -3.25 1.86 -1.76", "Se 1.17 -0.69 0.98", "W -1.56 2.95 -0.18", "Se 0.06 1.57 -1.26", "Se -1.59 4.71 1.61", "W 1.67 2.92 -0.10", "Se 3.20 1.92 1.64", "Se 3.28 1.82 -1.70", "W -0.01 -5.65 -0.05", "W -1.77 -2.84 -0.19", "Se -0.09 -3.65 1.57", "Se 0.08 -3.71 -1.71", "W 1.72 -2.81 0.02", "Se 3.26 -3.79 1.69", "W -4.96 -2.86 -0.09", "Se -3.33 -3.76 1.60", "Se -3.35 -3.87 -1.79", "Se -4.89 -0.99 1.60", "Se -5.02 -0.98 -1.80", "W -3.31 -0.17 -0.22", "Se -1.61 -0.98 -1.76"], "landing_from_below": ["Al 0.86 -0.50 -0.91", "W 3.30 0.08 -0.02", "W -4.89 2.83 -0.05", "Se -3.09 1.78 1.54", "Se -3.32 1.92 -1.83", "Se 1.35 -0.78 1.45", "W -1.65 2.86 -0.21", "Se 0.09 1.78 -1.57", "Se -1.61 4.66 1.56", "W 1.70 2.92 -0.14", "Se 3.21 1.95 1.64", "Se 3.33 1.88 -1.75", "W -0.01 -5.71 -0.03", "W -1.68 -2.93 -0.13", "Se -0.09 -3.76 1.64", "Se 0.04 -3.82 -1.75", "W 1.59 -2.90 -0.02", "Se 3.25 -3.78 1.68", "W -4.91 -2.85 -0.08", "Se -3.29 -3.77 1.60", "Se -3.30 -3.87 -1.76", "Se -4.84 -0.94 1.56", "Se -4.98 -0.95 -1.79", "W -3.30 0.00 -0.21", "Se -1.50 -0.97 -1.58"], "deepest_minimum": ["Al -0.55 0.31 -0.08", "W 3.29 -0.05 0.00", "W -4.91 2.84 -0.02", "Se -3.13 1.81 1.56", "Se -3.29 1.90 -1.75", "Se 1.25 -0.72 1.24", "W -1.56 2.83 -0.15", "Se 0.09 1.85 -1.86", "Se -1.59 4.66 1.59", "W 1.58 2.89 -0.14", "Se 3.16 1.92 1.59", "Se 3.28 1.82 -1.70", "W 0.00 -5.69 -0.03", "W -1.71 -2.81 -0.14", "Se -0.09 -3.70 1.59", "Se 0.06 -3.75 -1.70", "W 1.69 -2.83 0.00", "Se 3.24 -3.78 1.68", "W -4.92 -2.84 -0.08", "Se -3.28 -3.72 1.61", "Se -3.29 -3.83 -1.76", "Se -4.83 -0.95 1.59", "Se -4.94 -0.94 -1.76", "W -3.23 -0.07 -0.15", "Se -1.57 -1.00 -1.87"], "top_of_the_path": ["Al -2.29 -1.28 2.09", "W 3.28 0.02 0.01", "W -4.86 2.81 -0.05", "Se -3.03 1.73 1.50", "Se -3.23 1.88 -1.77", "Se 1.18 -0.70 0.99", "W -1.55 2.96 -0.18", "Se 0.04 1.53 -1.19", "Se -1.60 4.72 1.61", "W 1.68 2.90 -0.09", "Se 3.21 1.92 1.65", "Se 3.28 1.84 -1.72", "W 0.00 -5.65 -0.04", "W -1.70 -2.84 -0.14", "Se -0.07 -3.69 1.62", "Se 0.06 -3.72 -1.72", "W 1.66 -2.84 0.01", "Se 3.25 -3.79 1.68", "W -4.96 -2.86 -0.07", "Se -3.32 -3.78 1.62", "Se -3.32 -3.85 -1.75", "Se -4.91 -0.98 1.62", "Se -5.03 -0.99 -1.79", "W -3.31 -0.14 -0.23", "Se -1.66 -1.01 -1.82"]}, "run_times": ["relaxation with r²SCAN+rVV10 in our DFT code (3 atoms): 8 s on 8 vCPUs (AMD EPYC).", "starting structures, relaxed by the learned potential PET-MAD-S 1.6 (77 atoms): 71 s on 4 vCPUs (AMD EPYC).", "r²SCAN+rVV10 relaxations in our DFT code, with searches for lower electronic states, 32 runs (77 to 78 atoms): 154 to 700 s each on 16 vCPUs (AMD EPYC, Intel Xeon).", "a search for resting places and paths, by the learned potential PET-MAD-S 1.6 (78 atoms): 321 s on 8 vCPUs (AMD EPYC).", "r²SCAN+rVV10 climbing elastic band in our DFT code, with a search for lower electronic states at its top, 3 runs (78 atoms): 1,230 to 3,731 s each on 16 vCPUs (AMD EPYC).", "single points in our DFT code, with searches for lower electronic states, by r²SCAN+rVV10, rev-vdW-DF2, RPBE, 6 runs (1 to 78 atoms): 148 to 1,641 s each on 16 vCPUs (AMD EPYC).", "HSE06+rVV10 single point in our DFT code, started from r²SCAN+rVV10's, with searches for lower electronic states, 6 runs (1 to 78 atoms): 21 to 96 s each on one H200.", "single points in our DFT code, with searches for lower electronic states, by r²SCAN+rVV10 (77 atoms): 439 s on 16 vCPUs (AMD EPYC).", "r²SCAN+rVV10 relaxation of the solid metal in our DFT code (1 atoms): 6 s on 8 vCPUs (AMD EPYC)."]}